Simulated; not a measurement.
{"material": "Fm-3m Al(100) on Fm-3m TaC(100)", "family": "joints between two conductors", "design": {"substrate": "TaC", "film": "Al", "fit": 1}, "method": "One abrupt interface between two stoichiometric slabs in vacuum, at 0 K, with the film strained to the substrate. Indices are on the axes of each space group's standard setting. Each crystal was relaxed beforehand in r²SCAN+rVV10 in VASP. The learned potential PET-MAD ranked its faces and endings, and with D3 chose the arrangement, and but for magnetic metals and some other magnets set the film's thinning and inner displacements and each slab's far face, which DFT holds as they are. r²SCAN+rVV10 in our DFT code (PAW, 480 eV, dipole correction) relaxed up to 6 Å on each side of the interface, and the same atoms of each slab alone, for up to three pairs of endings. The values are those of the pair with the highest work of separation less the cost of its two cuts, which is the potential's less what the bare slabs gain in DFT.", "check_against_measurements": {"summary": "The works were compared with published values for 30 pairs. The 6 pairs of solid elements, whose values rest on estimated surface energies, were 0.27 J/m² off (root mean square), but the 24 of a metal on a carbide, nitride or boride, mostly measured as liquid drops and then raised by 28% (the median by which the solid metals' calculated surface energies exceed their liquids' measured surface tensions), were 1.3 J/m² too high on average, and their differences hardly beat predicting none (1.15 against 1.26 J/m²). The work functions of 41 faces, nearly all of elements, were 0.31 eV off, and 0.11 eV too low on average. Works between other compounds, and the distance, are unchecked. About a fifth of the library was added after this comparison: most of its magnets, ordered alloys and semimetals, every crystal of over 24 atoms, and those with Pr, Nd or a noble gas.", "properties": {"work of separation": {"bar": "missed, with an error in a change of 1.18 J/m², against a bar of 0.45 and 1.44 for predicting no change", "least_change_taken_as_resolved": "1.45 J/m²"}, "contact potential": {"bar": "missed, with an error in a change of 0.41 eV, against a bar of 0.30 and 0.82 for predicting no change", "least_change_taken_as_resolved": "0.45 eV"}}}, "warnings": ["Nothing tests how far the two crystals would react in time, or whether this interface could be grown. Other faces, endings or oxygen contents can give very different values."], "substrate": {"formula": "TaC", "space_group": "Fm-3m", "lattice_lengths_A": [4.455, 4.455, 4.455], "face": "(100)", "cells_in_the_ending": 1, "outer_planes_before_relaxing": "TaC, TaC at 2.2 Å", "on_the_relaxed_bare_face": "each element's outermost atom lies at a depth of 0.0 Å for C and 0.2 Å for Ta", "bare_work_function_eV": 3.68}, "film": {"formula": "Al", "space_group": "Fm-3m", "lattice_lengths_A": [3.978, 3.978, 3.978], "face": "(100)", "cells_in_the_ending": 1, "outer_planes_before_relaxing": "Al, Al at 2.0 Å", "note": "The lattice lengths are the unstrained crystal's, and the bare levels the strained film's.", "bare_work_function_eV": 4.38}, "fit": "5 cells of Al(100) on 4 of TaC(100), with [031] along [011], in 39.7 Å² and 78 atoms; the film is strained by +0.2% and +0.2% in the plane and −0.1% along its normal", "values": {"work_of_separation_J_per_m2": 1.65, "shortest_distance_across_A": 2.3, "contact_potential_eV": 0.7}, "standard_errors": {}, "definitions": {"work_of_separation_J_per_m2": "The energy to part the interface into two relaxed slabs, with the film still strained.", "shortest_distance_across_A": "The shortest distance between an atom of the substrate and one of the film.", "contact_potential_eV": "The film's work function less the substrate's, on the bare faces that join."}, "search": ["the learned potential PET-MAD, with D3's dispersion, relaxed 32 placings, and has a work of separation of 1.84 J/m² for this one", "TaC ends, before relaxing and in one cell of its face, in TaC, TaC at 2.2 Å"], "other_endings": [], "bonding": "shortest distance across 2.30 Å (Al–C, the film's atom first); contacts within 1.17 times their covalent radii and 0.7 Å of both atoms' shortest: Al–C 10.1 per nm² at 2.30 Å, Al–Ta 12.6 per nm² at 2.82 Å", "structure": {"cell_A": [[6.301, 0.0, 0.0], [0.0, 6.301, 0.0], [0.0, 0.0, 38.4]], "symbols": "Ta C Ta C Ta C Ta C Ta C Ta C Ta C Ta C Ta C Ta C Ta C Ta C Ta C Ta C Ta C Ta C Ta C Ta C Ta C Ta C Ta C Ta C Ta C Ta C Al Al Al Al Al Al Al Al Al Al Al Al Al Al Al Al Al Al Al Al Al Al Al Al Al Al Al Al Al Al", "substrate_atoms": 48, "positions_from_the_learned_potential_A": [[1.58, 1.58, 7.69], [0.0, 3.15, 7.47], [0.0, 6.3, 9.83], [1.58, 1.58, 9.75], [1.58, 1.58, 12.0], [3.15, -0.0, 12.0], [0.0, 0.0, 14.22], [1.58, 1.57, 14.21], [1.57, 1.57, 16.43], [0.0, 6.3, 16.42], [0.0, 0.0, 18.53], [1.57, 1.57, 18.77], [1.58, 4.73, 7.69], [0.0, 0.0, 7.47], [0.0, 3.15, 9.83], [1.58, 4.73, 9.75], [1.58, 4.73, 12.0], [3.15, 3.15, 12.0], [0.0, 3.15, 14.23], [1.57, 4.72, 14.22], [1.58, 4.72, 16.44], [0.0, 3.15, 16.46], [0.0, 3.15, 18.6], [1.59, 4.71, 18.77], [4.73, 1.58, 7.69], [3.15, 3.15, 7.47], [3.15, 6.3, 9.83], [4.73, 1.58, 9.75], [4.73, 1.58, 12.0], [6.3, -0.0, 12.0], [3.15, 6.3, 14.23], [4.72, 1.57, 14.22], [4.73, 1.58, 16.44], [3.15, 6.3, 16.46], [3.15, 6.3, 18.59], [4.72, 1.59, 18.77], [4.73, 4.73, 7.69], [3.15, 0.0, 7.47], [3.15, 3.15, 9.83], [4.73, 4.73, 9.75], [4.73, 4.73, 12.0], [6.3, 3.15, 12.0], [3.15, 3.15, 14.22], [4.73, 4.73, 14.22], [4.74, 4.72, 16.44], [3.15, 3.15, 16.42], [3.16, 3.15, 18.52], [4.74, 4.73, 18.77], [4.42, 3.79, 30.93], [5.05, 5.68, 28.91], [4.42, 3.79, 26.9], [5.03, 5.65, 24.9], [4.32, 3.84, 22.92], [4.98, 5.47, 20.82], [5.68, 1.27, 30.93], [0.01, 3.16, 28.91], [5.68, 1.27, 26.9], [0.01, 3.16, 24.84], [5.64, 1.18, 22.92], [0.0, 3.16, 21.37], [1.9, 2.53, 30.93], [2.53, 4.42, 28.91], [1.9, 2.53, 26.9], [2.49, 4.44, 24.9], [1.99, 2.49, 22.92], [2.31, 4.48, 20.82], [3.16, 0.01, 30.93], [3.79, 1.9, 28.91], [3.16, 0.01, 26.9], [3.82, 1.88, 24.9], [3.15, 0.01, 22.8], [3.99, 1.84, 20.82], [0.64, 5.05, 30.93], [1.27, 0.64, 28.91], [0.64, 5.05, 26.9], [1.29, 0.68, 24.9], [0.68, 5.14, 22.92], [1.32, 0.85, 20.82]], "relaxed_positions_A": [[1.58, 1.58, 7.69], [0.0, 3.15, 7.47], [0.0, 6.3, 9.83], [1.58, 1.58, 9.75], [1.58, 1.58, 12.0], [3.15, 0.0, 12.0], [0.0, 0.0, 14.25], [1.58, 1.58, 14.22], [1.56, 1.56, 16.46], [-0.0, 6.3, 16.43], [-0.0, 0.0, 18.55], [1.56, 1.56, 18.78], [1.58, 4.73, 7.69], [0.0, 0.0, 7.47], [0.0, 3.15, 9.83], [1.58, 4.73, 9.75], [1.58, 4.73, 12.0], [3.15, 3.15, 12.0], [-0.0, 3.15, 14.26], [1.57, 4.73, 14.22], [1.59, 4.71, 16.46], [0.0, 3.15, 16.46], [0.0, 3.15, 18.61], [1.59, 4.72, 18.78], [4.73, 1.58, 7.69], [3.15, 3.15, 7.47], [3.15, 6.3, 9.83], [4.73, 1.58, 9.75], [4.73, 1.58, 12.0], [6.3, 0.0, 12.0], [3.15, 6.3, 14.26], [4.73, 1.57, 14.22], [4.71, 1.59, 16.46], [3.15, 6.3, 16.46], [3.15, 6.3, 18.6], [4.71, 1.59, 18.78], [4.73, 4.73, 7.69], [3.15, 0.0, 7.47], [3.15, 3.15, 9.83], [4.73, 4.73, 9.75], [4.73, 4.73, 12.0], [6.3, 3.15, 12.0], [3.15, 3.15, 14.26], [4.73, 4.73, 14.22], [4.74, 4.74, 16.46], [3.15, 3.15, 16.43], [3.15, 3.15, 18.55], [4.74, 4.74, 18.78], [4.41, 3.78, 31.03], [5.04, 5.68, 29.0], [4.41, 3.79, 26.99], [5.03, 5.66, 25.01], [4.34, 3.83, 23.04], [5.02, 5.52, 20.93], [5.67, 1.26, 31.03], [0.0, 3.15, 29.0], [5.67, 1.27, 26.99], [0.0, 3.16, 24.97], [5.63, 1.19, 23.04], [0.0, 3.16, 21.43], [1.89, 2.52, 31.03], [2.52, 4.42, 29.0], [1.89, 2.53, 26.99], [2.5, 4.43, 25.01], [1.97, 2.48, 23.04], [2.36, 4.44, 20.93], [3.15, 0.0, 31.03], [3.78, 1.89, 29.0], [3.15, 0.01, 26.99], [3.8, 1.88, 25.01], [3.15, 0.01, 22.93], [3.94, 1.87, 20.93], [0.63, 5.04, 31.03], [1.26, 0.63, 29.0], [0.63, 5.05, 26.99], [1.28, 0.66, 25.01], [0.68, 5.12, 23.04], [1.29, 0.8, 20.93]], "largest_force_eV_per_A": 0.053}, "run_times": ["structure search with the learned potential PET-MAD and D3 (78 atoms): 284 s on 16 vCPUs (AMD EPYC).", "r²SCAN+rVV10 relaxation of a slab in our DFT code, 3 runs (30 to 78 atoms): 38 to 395 s each on 16 vCPUs (AMD EPYC, Intel Xeon).", "r²SCAN+rVV10 single point of a slab in our DFT code, 3 runs (30 to 78 atoms): 21 to 102 s each on 16 vCPUs (AMD EPYC, Intel Xeon)."]}